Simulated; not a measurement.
{"formula": "Ba4Bi3InO12", "space_group": "Im-3m", "property": "relaxed structure and formation energy", "method": {"name": "r²SCAN", "program": "dft", "known_error": "On oxides and halides in our tests, it missed measured formation enthalpies by 0.07 eV per atom and volumes by 1% on average. Its competing phases and elements may have used any of our builds. Put on one zero, their energies agreed within 0.13 meV per atom in nine of ten, but about one magnetic run in fifty ended in another state."}, "notes": ["The values with spin–orbit coupling rest on a further run, with no atom moved. All the others leave it out. In our tests on four compounds of Pb, formation energies lay 0.12 eV per atom below measured enthalpies on average without the coupling, and 0.03 below with it.", "The hull is built from a list of measured and predicted phases of these elements, in the same method. Most of those were relaxed by a learned potential and then loosely by DFT, which in a few left the potential's cell as it was.", "Without spin–orbit coupling, which lowers free atoms of Tl, Pb, Bi and Po, the cohesive energy is too high.", "The states at the Fermi level are averaged over about 0.1 eV.", "A label such as O1 counts that element's sites, in the structure's order.", "The formation energy is relative to bcc Ba, rhombohedral Bi, tetragonal In and O₂ molecules.", "Our list of phases has no other structure of this formula, so none was compared."], "caution": "Some of these results are doubtful; see the notes after them.", "values": {"formation_energy_eV_per_atom": -2.053, "energy_above_hull_meV_per_atom": 13, "cohesive_energy_eV_per_atom": 4.63, "band_gap_eV": 0.0, "states_at_fermi_level_per_eV_per_atom": 0.08, "unenhanced_sommerfeld_coefficient_mJ_per_K2_per_mol_of_atoms": 0.2, "density_g_per_cm3": 7.73, "volume_Å3_per_atom": 15.92, "magnetic_order": "none", "formation_energy_with_spin_orbit_eV_per_atom": -1.98, "band_gap_with_spin_orbit_eV": 0.0, "states_at_fermi_level_with_spin_orbit_per_eV_per_atom": 0.08, "dimensions_of_bonding": 3, "is_polar": false, "nearest_neighbours_Å": {"Bi–O": 2.14, "In–O": 2.16, "Ba–O": 3.04}, "neighbours": {"Ba": "12 O at 3.04 Å [BaO₁₂ cuboctahedron]", "Bi": "6 O (2 at 2.14 and 4 at 2.15 Å) [BiO₆ octahedron]", "In": "6 O at 2.16 Å [InO₆ octahedron]", "O1": "2 Bi at 2.15 Å (180° apart) and 4 Ba at 3.04 Å", "O2": "1 Bi at 2.14 Å, 1 In at 2.16 Å (Bi–O–In 180°) and 4 Ba at 3.04 Å"}, "shortest_distances_of_other_pairs_Å": {"Ba–Bi": 3.73, "Ba–In": 3.73}, "lowest_mixture_of_other_formulas": [{"formula": "Ba3Bi2InO9", "space_group": "P-3m1", "share_of_atoms": 0.75, "formation_energy_eV_per_atom": -2.09, "structure_is_from": "Alexandria"}, {"formula": "BaBiO3", "space_group": "C2/m", "share_of_atoms": 0.25, "formation_energy_eV_per_atom": -1.995, "structure_is_from": "the Materials Project"}], "energy_above_that_mixture_meV_per_atom": 13}, "structure": {"cell": {"a": 8.604}, "sites": [["Ba", "8c", 0.25, 0.25, 0.25], ["Bi", "6b", 0, 0.5, 0.5], ["In", "2a", 0, 0, 0], ["O", "12d", 0.25, 0, 0.5], ["O", "12e", 0.2508, 0, 0]], "relaxed_in": "r²SCAN", "before_relaxation": {"source": "a calculated one from the Alexandria database", "space_group": "Im-3m", "cell": {"a": 8.726}, "sites": [["Ba", "8c", 0.25, 0.25, 0.25], ["Bi", "6b", 0, 0.5, 0.5], ["In", "2a", 0, 0, 0], ["O", "12d", 0.25, 0, 0.5], ["O", "12e", 0.2503, 0, 0]]}}, "notes_on_the_results": {"notes": ["A learned potential took the relaxation's first steps, and DFT finished it. Its relaxation looked for no distortion of lower symmetry, except any that an order of spins or orbitals brings. A separate calculation of its harmonic phonons, in the same method, gave an imaginary mode. That may mean that the crystal would distort at 0 K, but in a metal or a magnet it can also be only an error of that calculation. These values are for the structure as given.", "Through its 12 O, Ba shares faces with 6 Ba, 6 Bi and 2 In, and corners with 12 Ba. Through its 6 O, Bi shares faces with 8 Ba, and corners with 4 Bi (Bi–O–Bi 180°) and 2 In. Through its 6 O, In shares faces with 8 Ba, and corners with 6 Bi.", "No moments survive from a start with parallel spins. The first, coarse run had moments, which died in the relaxation.", "By the formula's charges, its Bi has a partly filled s shell, so in the real crystal those ions may split into two valences and open a gap. In our tests BaBiO₃, SrBiO₃ and BiO₂ were metals with one Bi site, but had gaps in lower forms with two."]}, "run_times": {"relaxation_and_ground_state": ["The learned potential PET-MAD, first guess at the structure, which DFT may not use (20 atoms): 11 s on 4 vCPUs (Intel Xeon).", "r²SCAN single point, 4 runs (20 atoms): from 8 s (4×4×4 k-mesh, light settings) to 17 s (7×7×7 k-mesh) on 4 vCPUs (AMD EPYC), summing to 52 s.", "r²SCAN relaxation, 2 runs (20 atoms, 5×5×5 k-mesh, spin-polarised, 5 steps): 12 to 14 s each on 16 vCPUs (AMD EPYC).", "r²SCAN single point with band energies (20 atoms, 6×6×6 k-mesh, bands at 47 k-points): 12 s on 16 vCPUs (AMD EPYC).", "r²SCAN single point with density of states (20 atoms, 4×4×4 k-mesh, 8×8×8 k-mesh for the density of states): 20 s on 4 vCPUs (AMD EPYC).", "r²SCAN+SOC single point with density of states (20 atoms, 4×4×4 k-mesh, 8×8×8 k-mesh for the density of states): 21 s on 16 vCPUs (AMD EPYC).", "Together these used 21 vCPU-minutes."]}}